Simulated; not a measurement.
{"series": "O (between the sites) paired with another guest in RuAl", "what_changes": "the other guest", "about": "These values are gathered from the members' own records, and the series may have further members that aren't given here. A pair of members is compared in the methods that have both. The methods disagree on it if two put it in opposite orders, each by more than any stated margin, and it's otherwise too close to tell if one is within that margin. Signs are counted likewise. A percentage is null where the mean size is within the margin. Agreement between methods doesn't show that they're right.", "quantities": [{"quantity": "the greatest binding energy among the forms calculated, positive where the two attract, in eV", "methods_and_checks": ["Plane-wave PAW DFT in VASP 6.6.1, at 0 K and with no zero-point energy, in one periodic supercell of the ideal crystal. The learned potential PET-MAD proposed starts, and r²SCAN relaxed them. PBEsol and RPBE are single points on those structures, scaled to each one's own volume, and might themselves prefer others. All three share r²SCAN's corrections for a denser k-mesh and for elastic images. Against five measured pairs of substitutional metals in Cu and Ag, r²SCAN's mean error is 0.03 eV (29%), and it missed our mark on their differences, so close members may be out of order. It binds six measured pairs with interstitial guests in Nb and Ta 8 to 80% too weakly, which met our mark for two interstitials, and missed it for an interstitial with a substitutional guest. Compounds haven't been checked. In three tests in Al and Cu, a larger cell moved r²SCAN's values by 0.001 to 0.08 eV (2 to 60%)."], "members": [{"member": "C (between the sites)", "note": "r²SCAN's are 4.21 Å apart.", "r²SCAN": -0.011, "PBEsol": -0.017, "RPBE": 0.004}, {"member": "Cu (in place of Ru)", "note": "r²SCAN's are 2.31 Å apart. Its own record lists doubts.", "r²SCAN": 0.07, "PBEsol": 0.075, "RPBE": 0.135}, {"member": "F (off-centre in a vacancy of Ru)", "note": "r²SCAN's are 2.60 Å apart. Its own record lists doubts.", "r²SCAN": 1.216, "PBEsol": 1.178, "RPBE": 1.196}, {"member": "H (between the sites)", "note": "r²SCAN's are 2.30 Å apart.", "r²SCAN": 0.024, "PBEsol": 0.015, "RPBE": 0.027}, {"member": "Mn (in place of Al)", "note": "r²SCAN's are 4.50 Å apart. Its own record lists doubts.", "r²SCAN": 0.016, "PBEsol": 0.035, "RPBE": 0.026}, {"member": "N (between the sites)", "note": "r²SCAN's are 4.22 Å apart. Its own record lists doubts.", "r²SCAN": -0.086, "PBEsol": -0.094, "RPBE": -0.088}, {"member": "O (between the sites)", "note": "r²SCAN's are 2.83 Å apart. Its own record lists doubts.", "r²SCAN": -0.221, "PBEsol": -0.219, "RPBE": -0.152}, {"member": "Si (in place of Al)", "note": "r²SCAN's are 4.46 Å apart.", "r²SCAN": 0.001, "PBEsol": 0.001, "RPBE": 0.006}, {"member": "Ti (in place of Al)", "note": "r²SCAN's are 1.92 Å apart.", "r²SCAN": 0.243, "PBEsol": 0.323, "RPBE": 0.27}], "agreement": {"margin": 0.02, "all methods": {"on_each_member's_sign": {"agree": 5, "disagree": 0, "too_close_to_tell": 4}, "on_each_pair's_order": {"agree": 32, "disagree": 0, "too_close_to_tell": 4}}, "PBEsol against r²SCAN": {"on_each_member's_sign": {"agree": 5, "disagree": 0, "too_close_to_tell": 4}, "on_each_pair's_order": {"agree": 32, "disagree": 0, "too_close_to_tell": 4}, "mean_difference": 0.005, "mean_absolute_difference_as_percent_of_the_mean_size": 8.8, "mean_absolute_difference_in_changes_between_members_as_percent_of_their_mean_size": 8.5}, "RPBE against r²SCAN": {"on_each_member's_sign": {"agree": 6, "disagree": 0, "too_close_to_tell": 3}, "on_each_pair's_order": {"agree": 33, "disagree": 0, "too_close_to_tell": 3}, "mean_difference": 0.0191, "mean_absolute_difference_as_percent_of_the_mean_size": 11.4, "mean_absolute_difference_in_changes_between_members_as_percent_of_their_mean_size": 8.9}}}, {"quantity": "the binding energy of the closest form calculated (r²SCAN's lowest of any within 0.15 Å of the least distance), positive where the two attract, in eV", "methods_and_checks": ["Plane-wave PAW DFT in VASP 6.6.1, at 0 K and with no zero-point energy, in one periodic supercell of the ideal crystal. The learned potential PET-MAD proposed starts, and r²SCAN relaxed them. PBEsol and RPBE are single points on those structures, scaled to each one's own volume, and might themselves prefer others. All three share r²SCAN's corrections for a denser k-mesh and for elastic images. Against five measured pairs of substitutional metals in Cu and Ag, r²SCAN's mean error is 0.03 eV (29%), and it missed our mark on their differences, so close members may be out of order. It binds six measured pairs with interstitial guests in Nb and Ta 8 to 80% too weakly, which met our mark for two interstitials, and missed it for an interstitial with a substitutional guest. Compounds haven't been checked. In three tests in Al and Cu, a larger cell moved r²SCAN's values by 0.001 to 0.08 eV (2 to 60%)."], "members": [{"member": "C (between the sites)", "note": "r²SCAN's are 2.49 Å apart.", "r²SCAN": -0.768, "PBEsol": -0.706, "RPBE": -0.619}, {"member": "Cu (in place of Ru)", "note": "r²SCAN's are 2.31 Å apart. Its own record lists doubts.", "r²SCAN": 0.07, "PBEsol": 0.075, "RPBE": 0.135}, {"member": "F (off-centre in a vacancy of Ru)", "note": "r²SCAN's are 2.60 Å apart. Its own record lists doubts.", "r²SCAN": 1.216, "PBEsol": 1.172, "RPBE": 1.196}, {"member": "H (between the sites)", "note": "r²SCAN's are 2.30 Å apart.", "r²SCAN": 0.024, "PBEsol": 0.015, "RPBE": 0.027}, {"member": "Mn (in place of Al)", "note": "r²SCAN's are 1.95 Å apart. Its own record lists doubts.", "r²SCAN": -0.45, "PBEsol": -0.306, "RPBE": -0.374}, {"member": "N (between the sites)", "note": "r²SCAN's are 2.42 Å apart. Its own record lists doubts.", "r²SCAN": -0.439, "PBEsol": -0.436, "RPBE": -0.38}, {"member": "O (between the sites)", "note": "r²SCAN's are 2.38 Å apart. Its own record lists doubts.", "r²SCAN": -0.299, "PBEsol": -0.281, "RPBE": -0.211}, {"member": "Si (in place of Al)", "note": "r²SCAN's are 1.74 Å apart.", "r²SCAN": -0.395, "PBEsol": -0.353, "RPBE": -0.317}, {"member": "Ti (in place of Al)", "note": "r²SCAN's are 1.92 Å apart.", "r²SCAN": 0.243, "PBEsol": 0.323, "RPBE": 0.27}], "agreement": {"margin": 0.02, "all methods": {"on_each_member's_sign": {"agree": 8, "disagree": 0, "too_close_to_tell": 1}, "on_each_pair's_order": {"agree": 34, "disagree": 1, "too_close_to_tell": 1}}, "PBEsol against r²SCAN": {"on_each_member's_sign": {"agree": 8, "disagree": 0, "too_close_to_tell": 1}, "on_each_pair's_order": {"agree": 34, "disagree": 1, "too_close_to_tell": 1}, "mean_difference": 0.0334, "mean_absolute_difference_as_percent_of_the_mean_size": 10.4, "mean_absolute_difference_in_changes_between_members_as_percent_of_their_mean_size": 10.3}, "RPBE against r²SCAN": {"on_each_member's_sign": {"agree": 9, "disagree": 0}, "on_each_pair's_order": {"agree": 35, "disagree": 0, "too_close_to_tell": 1}, "mean_difference": 0.0583, "mean_absolute_difference_as_percent_of_the_mean_size": 14.5, "mean_absolute_difference_in_changes_between_members_as_percent_of_their_mean_size": 9.2}}}]}